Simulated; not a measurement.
{"formula": "Pt2MnGa", "space_group": "P4/mmm", "property": "electric field gradients and quadrupole couplings", "method": {"name": "r²SCAN", "program": "dft", "known_error": "These runs use the DFT code's usual PAW data, as the ground state did."}, "notes": ["The gradients are for atoms at rest. Vzz is the tensor's principal value of largest size. A coupling is the size of eQVzz/h, for the isotope's tabulated quadrupole moment Q (Stone, IAEA, INDC(NDS)-0833, 2021).", "Spin–orbit coupling is left out, which can move the gradients at and beside Pt. In our tests it moved some heavy elements' by next to nothing, and Bi's in Bi₂Se₃ by over half.", "We haven't compared a gradient at Pt with measurement, so the known error doesn't cover it.", "The gradients are those of the magnetic state, whose order, uneven filling of the orbitals or slight distortion can give a site a gradient or an asymmetry that the structure's symmetry forbids. Where it makes a site's atoms differ, the largest is given. An NQR line leaves out the hyperfine field of that order, which would split it.", "The remaining notes are on the crystal's structure and ground state.", "r²SCAN can give a metal moments that are too large, or that the real one lacks, and can choose the wrong order."], "caution": "Some of these results are doubtful; see the notes after them.", "structure": {"cell": {"a": 4.013, "c": 3.647}, "sites": [["Pt", "2e", 0, 0.5, 0.5], ["Mn", "1a", 0, 0, 0], ["Ga", "1c", 0.5, 0.5, 0]], "relaxed_in": "r²SCAN", "starting_structure": "a calculated one from the Open Quantum Materials Database"}, "values": {"sites": {"Pt": {"Vzz_1e21_V_per_m2": -16.3, "asymmetry": 0.61, "Vzz_axis": "at right angles to c"}, "Mn": {"Vzz_1e21_V_per_m2": -4.08, "asymmetry": 0.0, "isotope": "55Mn", "quadrupole_coupling_size_MHz": 32.5, "highest_NQR_line_MHz": 9.76}, "Ga": {"Vzz_1e21_V_per_m2": -0.38, "asymmetry": 0.0, "isotope": "69Ga", "quadrupole_coupling_size_MHz": 1.57, "highest_NQR_line_MHz": 0.786}}}, "ground_state": {"method": "r²SCAN", "program": "dft", "energy_above_hull_meV_per_atom": 21, "magnetic_order": "antiferromagnetic"}, "notes_on_the_results": {"notes": ["By Löwdin's projections in the DFT code, Pt's d orbitals hold 9.03 electrons, and dxy + dx²−y² − (dxz + dyz)/2 − dz² is −0.02, with z along the axis of Vzz. These counts move charge from anions to cations, so they compare only between sites with like neighbours, and to about 0.03 electron. A positive imbalance makes Vzz more positive, but uneven p orbitals, which aren't counted, often outweigh it.", "The gradient at Pt is what is left of large parts that cancel.", "At Mn and Ga, a coarser mesh of k-points may change the gradient by up to a quarter, or by 0.04 × 10²¹ V/m² where it is small."]}, "run_times": {"this_property": ["r²SCAN single point with electric field gradients (8 atoms, 3,200 k-points, spin-polarised): 32 s on 16 vCPUs (Intel Xeon).", "r²SCAN single point with electric field gradients on a coarser k-mesh as a check (8 atoms, 1,536 k-points, spin-polarised): 65 s on 4 vCPUs (Intel Xeon).", "r²SCAN single point (8 atoms, 720 k-points, spin-polarised): 54 s on 4 vCPUs (Intel Xeon).", "Together these used 16 vCPU-minutes."]}}